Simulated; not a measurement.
{"formula": "Ru0.25Re0.75", "space_group": "P6_3/mmc", "property": "random alloy", "of": {"alloy": "Ru1-xRex", "x": 0.75}, "method": {"name": "r²SCAN on a special quasirandom cell of 60 atoms, at 0 K and without the entropy of mixing", "program": "The DFT code, and icet 4.0 for the arrangement", "known_error": "In our tests on six alloys of two metals, the mixing energy missed the measured or fitted one by 17 meV per atom on average, and by 48 in Cu–Au."}, "notes": ["Neither end member was found to have moments, and the cell was calculated without spin.", "The distances are means over each shared site's 12 nearest atoms.", "The formation energy is relative to hcp Re and hcp Ru."], "values": {"mixing_energy_meV_per_atom": -45.1, "interaction_parameter_eV_per_shared_site": -0.241, "formation_energy_eV_per_atom": -0.045, "density_g_per_cm3": 19.04, "volume_Å3_per_atom": 14.39, "volume_above_vegards_law_percent": 0.0, "mean_nearest_neighbour_distances_Å": {"Ru–Ru": 2.71, "Ru–Re": 2.73, "Re–Re": 2.74}}, "structure": {"cell": {"a": 2.75, "c": 4.394}, "sites": [[{"Ru": 0.25, "Re": 0.75}, "2c", "1/3", "2/3", 0.25]], "relaxed_in": "r²SCAN", "starting_structure": "one between the relaxed Ru and Re, both begun in the structure of Ru, which is a measured one from the Crystallography Open Database"}, "ground_state": {"method": "r²SCAN", "program": "dft", "energy_above_hull_meV_per_atom": 18}, "notes_on_the_results": {"notes": ["Among measured and predicted phases the hull is of Re3Ru (Imm2), and lies 63 meV per atom below the end members in this structure, from which the mixing energy is taken.", "The mixing energy takes the end members on their usual meshes, and would be −44.8 meV per atom with them on the cell's own k-points. In our tests on small cells of metals, the k-points left errors of up to 4 meV per atom in the mixing energy.", "The structure is the supercell's average, in Ru's symmetry, and the atoms lie up to 0.05 Å from its sites. A learned potential took the relaxation's first steps, and DFT finished it.", "The crystal lies 18 meV per atom above another structure of this formula, one from the Materials Project in space group Imm2. That structure has a formation energy of −0.063 eV per atom and 14.4 Å³ per atom, and is listed with 4 atoms in its primitive cell. On its own mesh of k-points, that structure's gap is zero in r²SCAN."]}, "run_times": {"this_property": ["r²SCAN single point, 8 runs (2 atoms): from 1 s (2,250 k-points, light settings) to 25 s (3,750 k-points) on 4 vCPUs (AMD EPYC), summing to 85 s.", "r²SCAN single point (60 atoms, 5×5×5 k-mesh): 10 min on 16 vCPUs (AMD EPYC).", "r²SCAN relaxation, 4 runs (2 atoms, 4 steps): from 11 s (3,564 k-points) to 26 s (9,216 k-points) on 4 vCPUs, summing to 75 s.", "r²SCAN relaxation (60 atoms, 4×4×4 k-mesh, 6 steps): 24 min on 16 vCPUs (AMD EPYC).", "r²SCAN single point with band energies, 2 runs (2 atoms): 5 s (1,764 k-points, bands at 502 k-points) and 9 s (2,025 k-points, bands at 549 k-points) on 4 vCPUs (AMD EPYC).", "The learned potential PET-MAD, first guess at the structure, which DFT may not use (2 atoms): 18 s on 4 vCPUs (Intel Xeon).", "The learned potential PET-MAD, relaxations of the shaken end members, with the choice of their supercell (60 atoms): 28 s on 4 vCPUs (Intel Xeon).", "icet and the learned potential PET-MAD, search for a special quasirandom structure, and its relaxation to start DFT from (60 atoms): 24 s on 4 vCPUs (Intel Xeon).", "Together these used 9.5 vCPU-hours.", "Its runs, timed or not, include those on its pure end members."]}}